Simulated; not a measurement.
{"formula": "AgCuRuO4", "space_group": "Imma", "property": "orbital make-up of the electronic states", "method": {"name": "r²SCAN+U (U = 3 eV on Cu), with Löwdin's projections of the states", "program": "our DFT code", "known_error": "In our tests on eleven compounds of Cr to Ni, VASP's U, which acts on other orbitals than our DFT code's, gave the d states 1 to 9 points more of the valence edge, in one made the lowest empty state another band's, and moved the d states' centre up by up to 0.4 eV and the anion's p down by up to 0.6 in the five where those were compared, while another choice of orbitals often changes a share by 10 to 60% of itself."}, "notes": ["Our DFT code projects the states on free atoms' orbitals, made orthogonal by Löwdin's method, and our own script averages over energy, so counts and shares are approximate.", "A shell's centre is the mean energy of the middle 80% of its filled states, over all its element's atoms, and its marks are the means around their 10% and 90% points. Its count includes its share of the bonds, so a formally empty shell has one too.", "What a shell has below the lowest energy that is counted, as in the 2s bands of N, O and F, is left out, so its count can be short.", "Energies are from the valence-band top, and states are counted down to −12 eV. A shell may have gaps between its marks, so its centre is a mean and needn't be a level. Weight in a distant band can pull a mark far out, and the centre too.", "The U lowers the filled states of the shell that it acts on and raises the empty ones, so these figures depend on its size.", "The shares of the highest filled and the lowest empty state are means over any states that are degenerate with them. Those within 0.3 eV can differ, since a flatter band nearby can outweigh that state.", "The rest of the states lies in shells that aren't named, such as most elements' outer s, or in no orbital, as between the atoms. Most metals' empty p shells aren't projected on, so their neighbours' counts and shares take in part of that weight.", "The remaining notes are on the crystal's structure and ground state.", "r²SCAN+U can choose the wrong magnetic order, or give one to a crystal that really has none.", "Where Cu is beyond divalent, the gap and the moments can be false: r²SCAN with a U gave both to LaCuO₃, whose films are paramagnetic metals (Wang et al., arXiv:2504.07369, 2025)."], "caution": "The crystal's structure or ground state is in some doubt; see the notes after the results.", "values": {"filled_shells": {"Ag 4d": {"electrons_per_atom": 9.7, "centre_eV": -2.2, "lower_mark_eV": -4.4, "upper_mark_eV": -0.7}, "Cu 3d": {"electrons_per_atom": 9.3, "centre_eV": -3.87, "lower_mark_eV": -6.2, "upper_mark_eV": -2.2}, "Ru 4d": {"electrons_per_atom": 5.6, "centre_eV": -4.36, "lower_mark_eV": -7.0, "upper_mark_eV": -1.0}, "O 2p": {"electrons_per_atom": 4.9, "centre_eV": -4.04, "lower_mark_eV": -6.7, "upper_mark_eV": -1.0}}, "shares_within_0.3_eV_of_the_valence_band_top_percent": {"O 2p": 48, "Ag 4d": 28, "Ru 4d": 17, "Cu 3d": 3, "the rest": 3}, "shares_within_0.3_eV_of_the_conduction_band_bottom_percent": {"Ru 4d": 63, "O 2p": 27, "Ag 4d": 4, "Cu 3d": 2, "the rest": 4}, "shares_of_the_highest_filled_state_percent": {"O 2p": 45, "Ru 4d": 31, "Ag 4d": 21, "the rest": 4}, "shares_of_the_lowest_empty_state_percent": {"Ru 4d": 75, "O 2p": 22, "Ag 4d": 1, "the rest": 2}, "other_spins_edge_below_the_valence_band_top_eV": 0.05, "other_spins_edge_above_the_conduction_band_bottom_eV": 1.14, "top_and_bottom_have_opposite_spins": true}, "structure": {"cell": {"a": 5.648, "b": 6.005, "c": 10.033}, "sites": [["Ag", "4e", 0, 0.25, 0.6678], ["Cu", "4c", 0.25, 0.25, 0.25], ["Ru", "4a", 0, 0, 0], ["O", "8h", 0, 0.0411, 0.1951], ["O", "8i", 0.2247, 0.25, 0.9914]], "relaxed_in": "r²SCAN+U (U = 3 eV on Cu)", "starting_structure": "a calculated one from the Alexandria database"}, "ground_state": {"method": "r²SCAN+U", "program": "our DFT code", "energy_above_hull_meV_per_atom": 25, "magnetic_order": "ferrimagnetic"}, "notes_on_the_results": {"notes": ["The remaining notes are on the crystal's structure and ground state.", "The electrons with a U may settle in several states, and this is the lowest that a search found in this cell.", "The crystal has moments on Ru, which has no U, and in our tests on such compounds so narrow a gap in r²SCAN+U was typically a seventh of HSE06's.", "The ground state leaves out spin–orbit coupling, which is strong on Ru, and can change or remove the moments, and with them the order and any gap."]}, "run_times": {"this_property": ["Our DFT code, r²SCAN+U single point with density of states (14 atoms, 7×7×7 k-mesh, 11×11×11 k-mesh for the density of states, spin-polarised): 64 s on 16 vCPUs (AMD EPYC)."]}}